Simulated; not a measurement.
{"film": "Ni", "face": "Ni(111)", "precursor": "Ni(acac)2", "co_reactants": ["O2", "CH3OH"], "abbreviations": {"Hacac": "acetylacetone (enol), C5H8O2", "acac": "acetylacetonate, C5H7O2"}, "about": "A calculated cycle of thermal atomic layer deposition (ALD), in growth on one face of the film itself, so it says nothing of nucleation on another material. Its values are calculated, and use a measurement only where they say so. The precursor and the process may never have been tried, and volatility wasn't calculated. * marks an adsorbed species, (g) a gas and (s) a solid. Formulas show which atoms are joined, and no multiple bonds.", "caveat": "In rev-vdW-DF2's tests of this slab with Cl, CO and an adatom, a finer k-mesh than the energies' moved an energy of adsorption by up to 0.01 eV (0.8%), a wider cell (where the site was the same) by 0.007 eV (0.4%), and more held layers by 0.01 eV (0.6%), where the percentages are of those energies' mean size. r²SCAN+rVV10 makes the clean slab a stronger magnet than rev-vdW-DF2 does (0.81 μB an atom against 0.65), and can stand apart on it: counted from CH₄ and H₂, it puts a C atom 0.48 eV higher, against at most 0.13 on the pure metals without spin.", "series": ["Thermal ALD on Ni(111) with O2 and then CH3OH, in which the metal's precursor changes", "Thermal ALD on Ni(111) from Ni(acac)2, in which the co-reactant changes", "Thermal ALD from Ni(acac)2 and O2 and then CH3OH, in which the film or its face changes"], "conditions": "Ni(acac)2 at 10 Pa for 2 s, then O2 at 100 Pa for 10 s, then CH3OH at 100 Pa for 10 s, each followed by 5 s in vacuum.", "method": {"slab": "The slab was cut from the crystal at rev-vdW-DF2's lattice (a = 3.497 Å), and is 6.1 Å thick, with its lowest 50% of atoms held. It's a magnet in rev-vdW-DF2, with up to 0.7 μB on an atom, and the learned potentials that proposed its structures take no spin.", "dft": "Plane-wave PAW DFT in our DFT code. Each adsorbed fragment and each step was calculated alone on a slab about 11 to 14 Å wide. Learned potentials proposed poses and paths, and rev-vdW-DF2 gave the structures and the adsorbates' harmonic vibrations. r²SCAN+rVV10, optB88-vdW and RPBE are single points on those. optB88-vdW is close kin to rev-vdW-DF2, so their agreement shows little. RPBE has no dispersion, and can leave a molecule unbound on those structures, which acts as a false barrier to its landing, so its kinetics means little for bulky precursors.", "network": "The steps were listed by rule: the loss of each ligand, the scissions of small fragments, chosen transfers of H and of ligands, and the ways to volatile products. A step outside that list may be faster. A metal complex or silane that any of our cycles doses is taken only in the pose in which it lands, even where a step makes it on the face. Some have a form that is lower by 0.2 to about 2 eV, so such a step can be far too slow. A larger ligand breaks down only by the one or two routes that a rough search with the learned potential PET-MAD found easiest, and takes H in one order. That choice matters: for one Ru precursor, adding other cycles' carbon fragments cut the growth 7 to 600 times, and the precursor's own deposition thousands of times.", "rates": "Harmonic transition-state theory, on the adsorbates' own modes less a saddle's lowest, with those under 50 cm⁻¹ raised to that, and ideal gases with their full entropy. There's no tunnelling, and equivalent paths count once. Diffusion and a molecule's landing in its adsorbed state are assumed to have no barrier. An atom joins or leaves a solid, with no barrier, as a bare adatom. On a flat face a lone one usually lies well above the solid, so the last ligand may leave more easily at a real step or island. A metal atom can also do so with one of the face's O, as at a kink, and in a further run with one halogen. Either can give etching, which may or may not be real. Where DFT's layers of a compound film's own elements, or of Al or Zn, gather into islands, atoms also pass straight between those and the solids, which can speed etching as well as growth, though a step's values are a lone adatom's. Other atoms first have to leave theirs.", "simulation": "Our own mean-field rate equations, with 15 sites a nm² and nothing fitted to measurements, ran from the clean face for up to 100 cycles. Residues can go on building up for thousands, so even a growth that isn't marked as still changing may later fall, or stop. By-products never return, one with a metal, Si or B but no C or H leaves no faster than its vapour pressure in that functional allows (where it isn't also a reactant, and the calculated solids and 100 Pa of O2 can make it up; RPBE's is often many powers of ten above the others', and can give false etching), and the face keeps its structure. In a cycle, residues stay on top and block the face, and a solid that their chemical potentials favour is only noted. The precursor was also run by itself, on the steps that all its cycles on this face share, and once more with its metal's carbides, nitrides, oxides and phosphides free to grow and one atomic layer of the film within reach. Any carbon of its own can also become graphite, with no barrier, in a third such run, and in no other. In those three its own O, and its N except on a nitride, are crowded as its other fragments are. No other solid has a surface of its own, so the model can miss the growth of an oxide that ends a real window. The cycles ended sooner only where they repeated exactly, or were very slow to integrate. Any others are marked as still changing if their deposit varied by over 5% plus 0.005 atoms a nm² in the last 30, unless they swing. A swing's mean can depend on the time steps. Bare foreign adatoms that are under 1e-20 a site name no solid, unless the face also holds islands of them, or bare carbon chains.", "crowding": "A fragment's binding weakens as in DFT's layers of it, or of one with the same two or more atoms other than H, and steeply beyond the densest, which a small cell can make too sharp for a large ligand. Any other, and NH3, is raised by the layer's spreading pressure times its van der Waals footprint, and if it's volatile by at most its binding. Any attraction in DFT's layers is left out, unless single atoms gather into islands. A gas with a calculated vapour pressure counts as volatile above 1e-4 Pa, a sharp switch that can itself start or stop the growth. Only this cycle's own layers lend their curves, so another cycle on this face may crowd the same fragment differently. A molecule that may lie on top of the layer takes almost no room, so one that evaporates slowly can pile up past a layer. A metal complex's saddle is raised as its reactants are, and any other by the mean of its two sides. There are no hydrogen bonds between unlike species, so NH3 and H2O are hindered too much. In 5678 of our rev-vdW-DF2 calculations of a fragment or a saddle in a layer of another, made after this rule was chosen, the mean rise was 0.52 eV, and 0.80 eV by this rule, whose mean error was 0.50 eV (77% of the rises' mean size). 40% of those layers were of O, CO, Cl or F, and 75% on pure metals. A full layer can jam, since a step's products need their whole size in it, which can give a false lack of growth. Growth can be very sensitive to those sizes: making one residue 7% smaller cut one cycle's a hundredfold, and giving fragments that differ only in H their own sizes, in place of one, moved some onsets by over 200 K, in several functionals alike. The model also assumes that H crowds only H, that bare metal atoms crowd only each other, that a co-reactant's own O, N, halogen, Si, B, Al or Zn species crowd only each other (but for O beside a halide or oxide precursor), and that all the rest crowd each other. In DFT's layers those groups do crowd each other. The assumption stands in for a real layer's defects and for reactions on top of it, so the groups' amounts can add up to more than a real face holds. One further run has a single group. Where a layer was calculated in two cells, and its lone fragment binds more strongly in the wider one than in the narrower, that gain is left out, as is any smaller repulsion."}, "checks_against_measurements": ["This model missed our pass mark against published processes (70% of each outcome right, and temperatures within 50 K, better than guessing their median and 75% in order). So did an earlier version, whose cases guided its changes. It ran at its own doses, on flat faces, and is fitted to no case, but wasn't built blind to any. Growth counted, self-limited or not, at any temperature that the paper tried, unless one foreign solid stayed favoured. The figures are rev-vdW-DF2's. Its new cases are too few for a pass. Of 6 processes that grew the metal, it grew it in 3, but all of those are just old cases with one more dose. In 6 that grew an oxide or a nitride, it grew no metal, but nothing else either. For 7 precursors, its temperatures of decomposition were a mean 219 K from the published ones (42% of the absolute temperature; +162 K with its sign), or 120 K (23%; +40 K) if their carbon can become graphite, against 85 K for guessing their median. Many of the published ones are only upper bounds, and one is disputed. On the old cases, which are no test of the changes, it grew the metal in 19 of the 24 that did (RPBE in 4, and rev-vdW-DF2 in 2 if every adsorbate crowds every other), and wrongly in 3 of the 11 that didn't. It was off by 78 K (16%; +58 K) in 18 lowest reported temperatures of growth, against 47 K for guessing, and by 267 K (50%; +255 K) in 8 of decomposition, or 126 K (24%; +37 K) with graphite, against 86 K. Temperatures outside 50 to 650 °C count as those ends, and without graphite 9 of the 15 precursors didn't decompose below 650 °C. Most of the processes that grew the metal burn the ligands of Ru, Rh or Ir, and none confirms the model's growth from a chloride, or of a silicide or an aluminide.", "The model also missed our pass mark on published processes for Co, Cu, Ni, Pt, W and four nitrides, with no silicide or aluminide among them. They were listed beforehand, but the model was then changed after runs on closely related cycles, and a few weren't calculated. In rev-vdW-DF2 it grew the metal in 13 of 15 that did (7 if every adsorbate crowds every other, and 4 in RPBE), though two of those were only a Cu precursor's own decomposition. The count stayed at 13 until more of nitrogen's steps were added, which made it 14, but that came after these results had been seen, so the gain is no test. It grew the metal in just 2 of 12 more that had been set aside as poorer tests. It grew a conducting nitride in 2 of 10 that did, and only from 450 °C. Of 28 that gave an oxide, another nitride or nothing, it wrongly grew the conductor in 11 (4 with that crowding), and nothing in 14. With O₂ or O₃ as the only co-reactant, all 12 processes of Co, Cu, Ni and W really gave oxides, but it gave the metal in 7. It was off by a mean 122 K (23% of the absolute temperature; +89 K with its sign) in 11 lowest reported temperatures of growth, most of all on the nitrides, against 79 K for guessing their median. In 11 temperatures of decomposition, many only bounds and none on Cu or Ni, it was off by 264 K (51%; +264 K), or 135 K (26%; +84 K) with graphite, against 66 K. Those figures count as 650 °C the 2 that didn't grow below that, and the 7 that didn't decompose (1 with graphite).", "Against the tabulated enthalpies of 26 whole reactions of 12 precursors (halides, carbonyls and RuO₄), for each molecule of precursor, the mean absolute error was 1.57 eV (47% of the mean size) in rev-vdW-DF2, 1.59 (47%) in r²SCAN+rVV10, 1.94 (57%) in optB88-vdW and 1.76 (52%) in RPBE. Every one was too far uphill in every method, so the methods' spread doesn't show this error. VASP repeated three of them in all but RPBE, and was a further 0.05 to 0.36 eV uphill (2% to 13% of the error). In rev-vdW-DF2, 93 differences between them of over 0.3 eV (5.1 on average) were 15% off, and 95% had the right sign. So rev-vdW-DF2 missed our pass mark (0.5 eV and 15%). For 3 that burn two precursors' ligands, the mean absolute error was 5.53 eV (8.9% of the mean size) in rev-vdW-DF2, 4.46 (7.1%) in r²SCAN+rVV10, 5.67 (9.1%) in optB88-vdW and 4.88 (7.8%) in RPBE. So rev-vdW-DF2 missed our pass mark (the same).", "Against 15 barriers of small molecules on Ru, Rh, Ir and NiAl, derived from measurements (three are those of functionals that match molecular beams, one of them RPBE), the mean absolute error was 0.41 eV (46% of the mean size) in rev-vdW-DF2, 0.50 (55%) in r²SCAN+rVV10, 0.35 (39%) in optB88-vdW and 0.16 (18%) in RPBE. On average rev-vdW-DF2 put the 7 from the gas 0.56 eV (77%) too low, the 5 splittings on the surface 0.29 eV (31%) too low and the 3 recombinations 0.28 eV (22%) too high. In rev-vdW-DF2, 29 differences between them of over 0.2 eV (0.87 on average) were 58% off, and 86% had the right sign. So rev-vdW-DF2 missed our pass mark (0.2 eV and 25%, with differences under 50% off and 85% right in sign). RPBE met it. Trends between faces are barely tested. No measured case had a halogen, a precursor or a large ligand, or was on Mo or a silicide.", "Against 9 binding energies of H, O and small molecules on Ru, Rh and Ir, derived from measurements, the mean absolute error was 0.33 eV (29% of the mean size) in rev-vdW-DF2, 0.49 (43%) in r²SCAN+rVV10, 0.33 (29%) in optB88-vdW and 0.29 (25%) in RPBE. In rev-vdW-DF2, all of them were too strong. RPBE's error is mostly that of NH₃ and two alkanes, which it binds too weakly or not at all. In rev-vdW-DF2, 7 differences between them of over 0.2 eV (0.61 on average) were 25% off, and 100% had the right sign. So rev-vdW-DF2 missed our pass mark (0.2 eV and 25%, with differences under 50% off and 85% right in sign). Trends between faces are barely tested. No measured case had a halogen, a precursor or a large ligand, or was on Mo or a compound."], "this_network": {"fragments": 58, "steps": {"with a saddle": 114, "with no saddle on their lowest proposed path": 2, "with an estimated top": 1}, "layers": 11}, "how_steps_are_given": "Each functional's list is the reaction energy and the barrier (electronic, in eV), and log10 of the rate constant per second at 200, 300 and 400 °C. All are for the bare face, and count from reactants that lie apart, so crowding changes them. A rate is the constant times each reactant's coverage, and a landing's is for one site at its dose's pressure. The bonds and the prefactor are rev-vdW-DF2's, and the prefactor goes with the electronic barrier at 300 °C. The lists of fastest steps rank only scissions, chosen transfers and desorption, and not additions or most other reverse steps, which may be faster.", "cycle": {"simulation": "rev-vdW-DF2's at 300 °C", "outcome": "self-limited growth", "its last cycle's balance for each Ni atom, to two figures, without traces but with side reactions, which an endless supply of gas can make huge": "Ni(acac)2(g) + 27 CH3OH(g) + 8.5 O2(g) → Ni(s) + 9.6 CO2(g) + 0.76 HCHO(g) + 27 CO(g) + 59 H2(g) + 1.4 H2O(g)", "route": "One closed route along that cycle's net flows, for one unit of Ni. Others run beside it, so its net reaction needn't be the balance. On balance this route takes up no CH3OH.", "net": {"reaction": "Ni(acac)2(g) + 3 O2(g) → Ni(s) + 10 CO(g) + 7 H2(g)", "electronic energy, and free energy at 200, 300 and 400 °C with each gas at 1 bar, in eV": {"rev-vdW-DF2": [1.82, -9.02, -10.88, -12.74], "r²SCAN+rVV10": [3.39, -7.45, -9.3, -11.17], "optB88-vdW": [1.22, -9.61, -11.47, -13.33], "RPBE": [0.17, -10.67, -12.53, -14.39]}, "agreement": "The functionals agree on the sign at 300 °C, where they differ by up to 3.23 eV, or 29% of its mean size.", "by_other_methods": {"about": "Enthalpy at 298 K, partly from measurement. The gases and the solid's free atoms are in each method, in Gaussians, with rev-vdW-DF2's vibrations. The atoms condense by their elements' measured enthalpies of sublimation (CRC Handbook, 2000), and a compound forms from its elements in rev-vdW-DF2. It has no spin–orbit coupling, whose lowering of a heavy atom would put deposition further downhill. No rate or simulation uses it. Against the tabulated enthalpies of 12 reductions of gaseous halides and oxides by H₂, the mean absolute error was 0.46 eV (20% of the mean size) in ωB97M-V, 0.55 (23%) in ωB97M(2) and 0.35 (15%) in CCSD(T). So ωB97M-V missed our pass mark (0.5 eV and 15%). On the 26 reactions by which the slabs' methods were checked, the mean absolute error was 0.72 eV (21% of the mean size) in ωB97M-V, 0.85 (25%) in ωB97M(2) and 0.32 (9.4%) in CCSD(T). On the 3 that burn ligands, the mean absolute error was 1.68 eV (2.7% of the mean size) in ωB97M-V, 1.68 (2.7%) in ωB97M(2) and 0.32 (2.1%) in CCSD(T) (on the 1 that gave a value). No scored case had Rh or Ir. The double hybrid ωB97M(2) can break down on Ni and Co complexes: it gives 4.0 eV for Ni(CO)4 → Ni + 4 CO, over twice CCSD(T)'s 1.9. No scored case had Co.", "enthalpy_at_25_°C_eV": {"CCSD(T)": -3.9, "ωB97M-V": -3.34, "ωB97M(2)": -2.98}}}, "doses": [{"dose": "Ni(acac)2", "sum": "Ni(acac)2(g) + 6 O* → Ni(s) + 10 CO(g) + 7 H2(g)", "steps": [{"step": "Ni(acac)2(g) → Ni(acac)2*", "rev-vdW-DF2": [-2.17, 0.0, 3.7, 3.7, 3.6], "r²SCAN+rVV10": [-2.93, 0.0, 3.7, 3.7, 3.6], "optB88-vdW": [-2.18, 0.0, 3.7, 3.7, 3.6], "RPBE": [1.53, 1.53, -20.2, -17.4, -15.4]}, {"step": "Ni(acac)2* → Ni(CH3C(O)CHC(CH2)O)(acac)* + H*", "rev-vdW-DF2": [-0.3, 0.44, 10.3, 10.9, 11.4], "r²SCAN+rVV10": [-0.62, 0.17, 13.0, 13.1, 13.1], "optB88-vdW": [-0.28, 0.49, 9.8, 10.5, 11.0], "RPBE": [-0.27, 0.43, 10.5, 11.1, 11.5], "bonds_at_the_saddle": "C–H 1.45 Å", "log10_prefactor": 14.8}, {"step": "Ni(CH3C(O)CHC(CH2)O)(acac)* → Ni(acac)* + CH3C(O)CHC(CH2)O*", "rev-vdW-DF2": [0.56, 0.98, 3.1, 5.0, 6.2], "r²SCAN+rVV10": [0.72, 1.06, 2.3, 4.2, 5.6], "optB88-vdW": [0.54, 0.96, 3.4, 5.2, 6.4], "RPBE": [-0.55, 0.63, 6.8, 8.0, 8.8], "bonds_at_the_saddle": "Ni–O 2.53 Å", "log10_prefactor": 13.6}, {"step": "Ni(acac)* → Ni(CH3C(O)CHC(CH2)O)* + H*", "rev-vdW-DF2": [-0.26, 0.46, 8.8, 9.4, 9.8], "r²SCAN+rVV10": [-0.41, 0.36, 9.8, 10.2, 10.5], "optB88-vdW": [-0.16, 0.6, 7.3, 8.1, 8.7], "RPBE": [0.6, 1.32, -0.3, 1.8, 3.3], "bonds_at_the_saddle": "C–H 1.45 Å", "log10_prefactor": 13.4}, {"step": "Ni(CH3C(O)CHC(CH2)O)* → Ni* + CH3C(O)CHC(CH2)O*", "rev-vdW-DF2": [0.57, 0.85, 4.1, 5.7, 6.8], "r²SCAN+rVV10": [0.6, 0.94, 3.2, 4.9, 6.1], "optB88-vdW": [0.65, 0.84, 4.2, 5.8, 6.8], "RPBE": [0.79, 0.92, 3.3, 5.0, 6.2], "bonds_at_the_saddle": "Ni–O 2.52 Å", "log10_prefactor": 13.1}, {"step": "CH3C(O)CHC(CH2)O* → CH2C(O)CHC(CH2)O* + H*", "times": "2", "rev-vdW-DF2": [-0.03, 0.59, 7.7, 8.6, 9.2], "r²SCAN+rVV10": [-0.01, 0.77, 5.8, 7.0, 7.9], "optB88-vdW": [0.06, 0.66, 7.0, 8.0, 8.7], "RPBE": [0.25, 0.73, 6.3, 7.4, 8.2], "bonds_at_the_saddle": "C–H 1.47 Å", "log10_prefactor": 13.8}, {"step": "CH2C(O)CHC(CH2)O* → CH2C(O)CHCO* + CH2*", "times": "2", "rev-vdW-DF2": [0.37, 0.98, 4.1, 5.8, 7.0], "r²SCAN+rVV10": [0.48, 1.06, 3.2, 5.1, 6.4], "optB88-vdW": [0.49, 1.02, 3.7, 5.4, 6.7], "RPBE": [0.43, 0.96, 4.3, 5.9, 7.1], "bonds_at_the_saddle": "C–C 2.04 Å", "log10_prefactor": 14.4}, {"step": "CH2C(O)CHCO* → CH2C(CH)O* + CO*", "times": "2", "rev-vdW-DF2": [-0.39, 0.61, 7.4, 8.5, 9.2], "r²SCAN+rVV10": [-0.12, 0.84, 4.9, 6.4, 7.5], "optB88-vdW": [-0.4, 0.62, 7.3, 8.4, 9.2], "RPBE": [-0.54, 0.52, 8.3, 9.2, 9.9], "bonds_at_the_saddle": "C–C 1.86 Å", "log10_prefactor": 13.8}, {"step": "CH2C(CH)O* → CH2CO* + CH*", "times": "2", "rev-vdW-DF2": [-0.19, 0.53, 8.0, 9.0, 9.7], "r²SCAN+rVV10": [0.01, 0.6, 7.3, 8.4, 9.2], "optB88-vdW": [-0.16, 0.54, 7.9, 8.9, 9.6], "RPBE": [-0.27, 0.49, 8.5, 9.4, 10.0], "bonds_at_the_saddle": "C–C 1.92 Å", "log10_prefactor": 13.7}, {"step": "CH2CO* → CO* + CH2*", "times": "2", "rev-vdW-DF2": [-0.88, 0.31, 10.5, 11.0, 11.4], "r²SCAN+rVV10": [-0.68, 0.43, 9.3, 10.0, 10.5], "optB88-vdW": [-0.85, 0.35, 10.2, 10.7, 11.1], "RPBE": [-0.93, 0.26, 11.1, 11.5, 11.8], "bonds_at_the_saddle": "C–C 1.73 Å", "log10_prefactor": 13.8}, {"step": "CH2* → CH* + H*", "times": "4", "rev-vdW-DF2": [-0.38, 0.29, 10.8, 11.2, 11.5], "r²SCAN+rVV10": [-0.29, 0.35, 10.0, 10.6, 11.0], "optB88-vdW": [-0.36, 0.31, 10.5, 10.9, 11.3], "RPBE": [-0.33, 0.32, 10.4, 10.9, 11.3], "bonds_at_the_saddle": "C–H 1.67 Å", "log10_prefactor": 13.7}, {"step": "Ni* → Ni(s)", "reaction_energy_eV": {"rev-vdW-DF2": -1.17, "r²SCAN+rVV10": -1.26, "optB88-vdW": -1.11, "RPBE": -1.05}}, {"step": "CO* → CO(g)", "times": "10", "rev-vdW-DF2": [2.01, 2.01, -4.7, -1.1, 1.4], "r²SCAN+rVV10": [2.03, 2.03, -4.9, -1.3, 1.2], "optB88-vdW": [1.93, 1.93, -3.9, -0.4, 2.0], "RPBE": [1.48, 1.48, 1.0, 3.6, 5.4], "log10_prefactor": 16.5}, {"step": "2 H* → H2*, with no saddle by assumption", "times": "7", "note": "Many starts of H2* fell apart as they relaxed on the learned potential PET-MAD, so the simulation lets it split and rejoin with no saddle, beside any path that has one. DFT didn't test that.", "reaction_energy_eV": {"rev-vdW-DF2": 0.82, "r²SCAN+rVV10": 0.85, "optB88-vdW": 0.79, "RPBE": 0.76}}, {"step": "H2* → H2(g)", "times": "7", "rev-vdW-DF2": [0.26, 0.26, 11.8, 12.2, 12.4], "r²SCAN+rVV10": [0.35, 0.35, 10.9, 11.4, 11.7], "optB88-vdW": [0.2, 0.2, 12.5, 12.7, 12.9], "RPBE": [0.0, 0.0, 13.0, 13.1, 13.1], "log10_prefactor": 14.4}, {"step": "CCO* → CO* + C*", "times": "6", "rev-vdW-DF2": [-0.28, 0.92, 3.3, 4.9, 6.0], "r²SCAN+rVV10": [-0.11, 1.04, 2.0, 3.9, 5.1], "optB88-vdW": [-0.22, 0.98, 2.6, 4.3, 5.5], "RPBE": [0.0, 1.12, 1.1, 3.1, 4.5], "bonds_at_the_saddle": "C–C 1.82 Å", "log10_prefactor": 13.0}, {"step": "CH* + C* → CHC*", "times": "6", "rev-vdW-DF2": [-0.44, 0.86, 4.0, 5.6, 6.8], "r²SCAN+rVV10": [-0.66, 0.85, 4.2, 5.8, 6.9], "optB88-vdW": [-0.42, 0.89, 3.8, 5.4, 6.6], "RPBE": [-0.5, 0.84, 4.2, 5.8, 6.9], "bonds_at_the_saddle": "C–C 1.96 Å", "log10_prefactor": 13.2}, {"step": "CHC* → C2* + H*", "times": "6", "rev-vdW-DF2": [0.51, 1.3, 1.0, 3.1, 4.7], "r²SCAN+rVV10": [0.42, 1.28, 1.2, 3.3, 4.8], "optB88-vdW": [0.53, 1.35, 0.4, 2.6, 4.2], "RPBE": [0.57, 1.35, 0.4, 2.7, 4.3], "bonds_at_the_saddle": "C–H 1.46 Å", "log10_prefactor": 14.5}, {"step": "C2* + O* → CCO*", "times": "6", "rev-vdW-DF2": [-0.54, 1.76, -5.3, -2.1, 0.2], "r²SCAN+rVV10": [-0.28, 1.91, -7.0, -3.5, -1.0], "optB88-vdW": [-0.6, 1.76, -5.4, -2.1, 0.2], "RPBE": [-1.0, 1.76, -5.4, -2.1, 0.2], "bonds_at_the_saddle": "C–O 1.77 Å", "log10_prefactor": 13.4}]}, {"dose": "O2", "sum": "3 O2(g) → 6 O*", "steps": [{"step": "O2(g) → O2*", "times": "3", "rev-vdW-DF2": [-1.67, 0.0, 5.2, 5.1, 5.1], "r²SCAN+rVV10": [-1.82, 0.0, 5.2, 5.1, 5.1], "optB88-vdW": [-1.73, 0.0, 5.2, 5.1, 5.1], "RPBE": [-0.91, 0.0, 5.2, 5.1, 5.1]}, {"step": "O2* → 2 O*, with no saddle by assumption", "times": "3", "note": "Many starts of O2* fell apart as they relaxed on the learned potential PET-MAD, so the simulation lets it split and rejoin with no saddle, beside any path that has one. DFT didn't test that.", "reaction_energy_eV": {"rev-vdW-DF2": -3.28, "r²SCAN+rVV10": -3.46, "optB88-vdW": -3.27, "RPBE": -3.09}}]}]}, "competing_reactions": {"fastest_steps_of_each_reactant_and_ligand": {"Ni(acac)2*": [{"step": "Ni(acac)2* → Ni(CH3C(O)CHC(CH2)O)(acac)* + H*", "values": "as above"}, {"step": "Ni(acac)2* → Ni(acac)* + acac*", "note": "Its lowest proposed path only rose, with no saddle, so the barrier is a lower bound for that path.", "rev-vdW-DF2": [0.31, 0.6, 7.4, 8.6, 9.4], "r²SCAN+rVV10": [0.21, 0.39, 9.7, 10.5, 11.1], "optB88-vdW": [0.26, 0.52, 8.3, 9.3, 10.0], "RPBE": [-0.87, 0.25, 11.2, 11.7, 12.1], "log10_prefactor": 13.9}, {"step": "Ni(acac)2* + O* → Ni(CH3C(O)CHC(CH2)O)(acac)* + OH*", "rev-vdW-DF2": [-0.08, 0.85, 5.6, 7.0, 8.0], "r²SCAN+rVV10": [-0.58, 0.44, 10.0, 10.6, 11.0], "optB88-vdW": [-0.09, 0.79, 6.2, 7.5, 8.4], "RPBE": [-0.09, 0.69, 7.3, 8.4, 9.2], "bonds_at_the_saddle": "C–H 1.48 Å, H–O 1.14 Å", "log10_prefactor": 14.5}, {"step": "Ni(acac)2* → Ni(acac)2(g)", "rev-vdW-DF2": [2.17, 2.17, -2.7, 1.5, 4.3], "r²SCAN+rVV10": [2.93, 2.93, -10.7, -5.2, -1.3], "optB88-vdW": [2.18, 2.18, -2.7, 1.4, 4.3], "RPBE": [-1.53, 0.0, 13.0, 13.1, 13.1], "log10_prefactor": 20.6}], "O2*": [{"step": "O2* → 2 O*", "rev-vdW-DF2": [-3.28, 0.04, 12.4, 12.4, 12.5], "r²SCAN+rVV10": [-3.46, 0.01, 12.7, 12.7, 12.7], "optB88-vdW": [-3.27, 0.04, 12.3, 12.4, 12.4], "RPBE": [-3.09, 0.07, 12.0, 12.1, 12.2], "bonds_at_the_saddle": "O–O 1.51 Å", "log10_prefactor": 12.7}, {"step": "O2* → O2(g)", "rev-vdW-DF2": [1.67, 1.67, -0.8, 2.2, 4.2], "r²SCAN+rVV10": [1.82, 1.82, -2.5, 0.8, 3.1], "optB88-vdW": [1.73, 1.73, -1.4, 1.7, 3.8], "RPBE": [0.91, 0.91, 7.3, 8.9, 10.0], "log10_prefactor": 16.9}], "CH3OH*": [{"step": "acac* + CH3OH* → Hacac* + CH3O*", "rev-vdW-DF2": [-0.12, 0.16, 11.7, 11.7, 11.8], "r²SCAN+rVV10": [-0.11, 0.15, 11.8, 11.8, 11.9], "optB88-vdW": [-0.12, 0.17, 11.6, 11.6, 11.7], "RPBE": [-0.02, 0.44, 8.7, 9.3, 9.7], "bonds_at_the_saddle": "O–H 1.21 Å, O–H 1.20 Å", "log10_prefactor": 13.1}, {"step": "CH3OH* → CH3OH(g)", "rev-vdW-DF2": [0.58, 0.58, 10.4, 11.3, 11.9], "r²SCAN+rVV10": [0.75, 0.75, 8.6, 9.8, 10.6], "optB88-vdW": [0.63, 0.63, 9.8, 10.8, 11.5], "RPBE": [0.0, 0.0, 13.0, 13.1, 13.1], "log10_prefactor": 16.4}, {"step": "CH3OH* → CH2OH* + H*", "rev-vdW-DF2": [0.05, 0.81, 5.7, 6.9, 7.7], "r²SCAN+rVV10": [0.02, 0.98, 3.8, 5.4, 6.5], "optB88-vdW": [0.19, 0.91, 4.6, 6.0, 7.0], "RPBE": [0.42, 0.93, 4.5, 5.9, 6.9], "bonds_at_the_saddle": "C–H 1.56 Å", "log10_prefactor": 14.0}], "acac*": [{"step": "acac* + CH3OH* → Hacac* + CH3O*", "values": "as above"}, {"step": "acac* → CH3C(O)CHC(CH2)O* + H*", "rev-vdW-DF2": [-0.05, 0.72, 7.3, 8.4, 9.2], "r²SCAN+rVV10": [-0.11, 0.85, 5.8, 7.2, 8.2], "optB88-vdW": [0.0, 0.74, 7.0, 8.2, 9.0], "RPBE": [0.05, 0.65, 7.9, 8.9, 9.7], "bonds_at_the_saddle": "C–H 1.47 Å", "log10_prefactor": 14.7}, {"step": "acac* + O* → CH3C(O)CHC(CH2)O* + OH*", "note": "Its lowest proposed path had no saddle. Any further barrier is the height of a pose on that path over the lowest one.", "rev-vdW-DF2": [0.17, 0.99, 3.4, 5.2, 6.5], "r²SCAN+rVV10": [-0.08, 0.99, 3.4, 5.2, 6.5], "optB88-vdW": [0.19, 0.96, 3.8, 5.5, 6.7], "RPBE": [0.23, 0.95, 3.9, 5.6, 6.8], "log10_prefactor": 13.9}]}, "the_precursor_alone": {"about": "One dose and purge of the precursor on the clean face at 400 °C, in rev-vdW-DF2's simulation.", "gases_given_off_less_taken_up_per_nm2": {"H2(g)": 11, "CO(g)": 6.3, "Ni(acac)2(g)": -1.6, "CH2CO(g)": 0.056}, "left_on_each_nm2": {"C2*": 4.7, "C*": 0.093}, "one_of_its_routes": "Ni(acac)2(g) → Ni(s) + 4 CO(g) + 7 H2(g) + 3 C2*", "steps": [{"step": "Ni(acac)2(g) → Ni(acac)2*", "values": "as above"}, {"step": "Ni(acac)2* → Ni(CH3C(O)CHC(CH2)O)(acac)* + H*", "values": "as above"}, {"step": "Ni(CH3C(O)CHC(CH2)O)(acac)* → Ni(acac)* + CH3C(O)CHC(CH2)O*", "values": "as above"}, {"step": "Ni(acac)* → Ni(CH3C(O)CHC(CH2)O)* + H*", "values": "as above"}, {"step": "Ni(CH3C(O)CHC(CH2)O)* → Ni* + CH3C(O)CHC(CH2)O*", "values": "as above"}, {"step": "CH3C(O)CHC(CH2)O* → CH2C(O)CHC(CH2)O* + H*", "times": "2", "values": "as above"}, {"step": "CH2C(O)CHC(CH2)O* → CH2C(O)CHCO* + CH2*", "times": "2", "values": "as above"}, {"step": "CH2C(O)CHCO* → CH2C(CH)O* + CO*", "times": "2", "values": "as above"}, {"step": "CH2C(CH)O* → CH2CO* + CH*", "times": "2", "values": "as above"}, {"step": "CH2CO* → CHCO* + H*", "times": "2", "rev-vdW-DF2": [-0.42, 0.43, 10.0, 10.6, 11.0], "r²SCAN+rVV10": [-0.39, 0.49, 9.4, 10.1, 10.6], "optB88-vdW": [-0.33, 0.55, 8.8, 9.6, 10.2], "RPBE": [-0.35, 0.49, 9.4, 10.0, 10.5], "bonds_at_the_saddle": "C–H 1.39 Å", "log10_prefactor": 14.4}, {"step": "CHCO* → CO* + CH*", "times": "2", "rev-vdW-DF2": [-0.83, 0.31, 10.2, 10.8, 11.2], "r²SCAN+rVV10": [-0.58, 0.49, 8.3, 9.2, 9.8], "optB88-vdW": [-0.88, 0.3, 10.3, 10.9, 11.2], "RPBE": [-0.91, 0.24, 10.9, 11.4, 11.7], "bonds_at_the_saddle": "C–C 1.80 Å", "log10_prefactor": 13.5}, {"step": "CO* → CO(g)", "times": "4", "values": "as above"}, {"step": "CH2* → CH* + H*", "times": "2", "values": "as above"}, {"step": "2 CH* → C2H2*", "times": "3", "rev-vdW-DF2": [-0.32, 0.75, 5.0, 6.5, 7.4], "r²SCAN+rVV10": [-0.52, 0.66, 6.0, 7.3, 8.1], "optB88-vdW": [-0.28, 0.78, 4.6, 6.1, 7.2], "RPBE": [-0.31, 0.78, 4.7, 6.2, 7.2], "bonds_at_the_saddle": "C–C 1.90 Å", "log10_prefactor": 13.0}, {"step": "C2H2* → CHC* + H*", "times": "3", "rev-vdW-DF2": [0.31, 1.13, 2.9, 4.8, 6.1], "r²SCAN+rVV10": [0.29, 1.13, 2.9, 4.8, 6.2], "optB88-vdW": [0.34, 1.17, 2.4, 4.4, 5.8], "RPBE": [0.39, 1.24, 1.7, 3.9, 5.3], "bonds_at_the_saddle": "C–H 1.77 Å", "log10_prefactor": 14.7}, {"step": "CHC* → C2* + H*", "times": "3", "values": "as above"}, {"step": "2 H* → H2*, with no saddle by assumption", "times": "7", "values": "as above"}, {"step": "H2* → H2(g)", "times": "7", "values": "as above"}, {"step": "Ni* → Ni(s)", "values": "as above"}]}, "by_thermodynamics": {"about": "Each reactant's most favourable overall reaction by itself or with the film, whatever its rate, among the calculated solids and this network's gases, by rev-vdW-DF2's free energy at 300 °C.", "Ni(acac)2": {"reaction": "Ni(acac)2(g) → Ni(s) + 9/2 C(s) + 2 CO2(g) + 7/2 CH4(g)", "electronic energy, and free energy at 200, 300 and 400 °C with each gas at 1 bar, in eV": {"rev-vdW-DF2": [-2.75, -5.83, -6.41, -6.97], "r²SCAN+rVV10": [-2.54, -5.63, -6.2, -6.77], "optB88-vdW": [-2.71, -5.79, -6.37, -6.93], "RPBE": [-3.05, -6.14, -6.71, -7.27]}, "agreement": "The functionals agree on the sign at 300 °C, where they differ by up to 0.51 eV, or 8% of its mean size."}, "O2": {"reaction": "2 Ni(s) + O2(g) → 2 NiO(s)", "electronic energy, and free energy at 200, 300 and 400 °C with each gas at 1 bar, in eV": {"rev-vdW-DF2": [-2.99, -2.14, -1.96, -1.79], "r²SCAN+rVV10": [-5.02, -4.16, -3.99, -3.82], "optB88-vdW": [-3.4, -2.54, -2.37, -2.2], "RPBE": [-2.08, -1.22, -1.05, -0.88]}, "agreement": "The functionals agree on the sign at 300 °C, where they differ by up to 2.94 eV, or 126% of its mean size."}, "CH3OH": {"reaction": "CH3OH(g) → 1/4 CO2(g) + 3/4 CH4(g) + 1/2 H2O(g)", "electronic energy, and free energy at 200, 300 and 400 °C with each gas at 1 bar, in eV": {"rev-vdW-DF2": [-0.68, -0.99, -1.04, -1.09], "r²SCAN+rVV10": [-0.7, -1.01, -1.06, -1.11], "optB88-vdW": [-0.68, -0.99, -1.04, -1.1], "RPBE": [-0.78, -1.09, -1.15, -1.2]}, "agreement": "The functionals agree on the sign at 300 °C, where they differ by up to 0.11 eV, or 10% of its mean size."}}, "decomposition_in_the_gas": {"method": "Single points in Gaussian bases in our DFT code, on PBE0-D3(BJ) structures, for the single steps that a search with the learned potential OrbMol-v2 found likeliest. Saddles have transition-state theory's rates, and bonds that break without one a ceiling, from rejoining at every collision. The rates are for 10 Pa of the vapour in 100 Pa of N2, and are forward ones alone, so less is lost where the products rejoin. Surfaces, chains and routes of several steps aren't counted, and can be far faster. Against 5 measured rates of silanes' and aluminium alkyls' eliminations at high pressure, the rates were off by a mean factor of 18.1 in ωB97M-V, 19.8 in PBE0-D3(BJ) and 86.0 in r²SCAN-D4. As free-energy barriers, in ωB97M-V, 8 differences between them of over 0.2 eV (0.68 on average) were 29% off, and 100% had the right sign. So ωB97M-V missed our pass mark (tenfold, with differences under 50% off and 85% right in sign). No transition metal's rate was checked, nor the slowing at low pressure. These rates aren't in the simulation.", "Ni(acac)2": {"fastest_at_400_°C": "Ni(acac)2 → Ni(acac)(CH3) + CH3C(O)CHCO", "doubts": ["Some of these results are doubtful; see the notes after them."], "log10 of a ceiling on the calculated channels' forward rate per second at 200, 300 and 400 °C": {"ωB97M-V": [-10.2, -6.0, -3.0], "PBE0-D3(BJ)": [-9.4, -5.3, -2.4], "r²SCAN-D4": [-10.0, -4.3, -0.3], "ωB97M(2)": [-12.4, -6.2, -1.9], "CCSD(T)": [-10.5, -4.7, -0.6]}, "notes_on_the_results": {"doubts": ["The fastest channel, Ni(acac)2 → Ni(acac)(CH3) + CH3C(O)CHCO, needs a change of spin, so its real rate may be lower by many powers of ten.", "ωB97M-V's barrier of Ni(acac)2 → Ni(acac)(CH3) + CH3C(O)CHCO is 31 kJ/mol above CCSD(T)'s 192 (both electronic), so the main value is unsure."]}}, "O2": {"fastest_at_400_°C": "O2 → 2 O", "log10 of a ceiling on the calculated channels' forward rate per second at 200, 300 and 400 °C": {"ωB97M-V": [-48.3, -38.7, -32.0], "PBE0-D3(BJ)": [-49.1, -39.4, -32.5], "r²SCAN-D4": [-51.4, -41.2, -34.1], "ωB97M(2)": [-47.9, -38.4, -31.7], "CCSD(T)": [-45.8, -36.6, -30.2]}}, "CH3OH": {"fastest_at_400_°C": "CH3OH → CH3 + OH", "log10 of a ceiling on the calculated channels' forward rate per second at 200, 300 and 400 °C": {"ωB97M-V": [-27.2, -20.1, -15.0], "PBE0-D3(BJ)": [-26.3, -19.3, -14.4], "r²SCAN-D4": [-24.5, -17.9, -13.2], "ωB97M(2)": [-27.5, -20.3, -15.2], "CCSD(T)": [-26.8, -19.7, -14.8]}}}}, "simulated_growth": {"about": "Simulated every 25 °C. Growth is the metal's atoms a nm² in the last cycle, and counts from 0.15. It's unlimited, as in chemical vapour deposition, if it's over 30 or if a dose of the precursor by itself still deposits over a quarter as much after 200 to 1,900 s of it, on the shared steps, which lack any traps or routes that this cycle's add. That deposit may then still be changing, by tenfold or more. What one reactant deposits otherwise is named at about that share, and etching is a net loss of the metal. Such rates assume an endless supply of gas. Self-limited growth needn't be saturated, since the cycle may clear the residues that stop a reactant by itself. A window is where growth is self-limited, the metal's share of the deposit is within 9 at.% of the film's, the precursor doesn't go on depositing with its residues, and no foreign solid is named. One is named only if it's favoured at the end of every dose (in unlimited growth, of the precursor's), among the elements and the incomplete set of compounds, nearly all binary, that were calculated. The face also has to hold over one atom a nm² of each of its foreign elements, even if only in whole ligands, so a solid may be favoured within a window too. Of several, the one that gains most for each of its atoms is named, though another may be more stable. All four functionals put every checked deposition from a halide, a carbonyl or RuO4 too far uphill, by about half of its enthalpy's mean size, so a lack of growth, or etching, may be false even where they agree.", "doubt": "With no Hubbard U, rev-vdW-DF2 forms NiO from its elements with a static energy of -1.50 eV, 40% less in size than r²SCAN+rVV10's -2.51, so it may miss an oxide. The precursor's carbon has no sink in the model's main runs, so any that stays shuts the face, and limits the growth by assumption. A lack of deposition by the precursor alone, or a window's upper end, is therefore no sign that it's stable. In the other limit, if its carbon can also become graphite with no barrier, which may be too easy, the precursor alone first goes on depositing at 225 °C in rev-vdW-DF2. Only bare C atoms and chains become graphite, so any other fragments can jam the face, and delay that by over 100 K. NiO leaves as fast as its vapour pressure in the model allows at 550 to 650 °C in RPBE. That rate is an upper bound, and the pressure can be several powers of ten off, so any etching, onset or end of growth there is unsure. Near or below the simulated amounts of O*, DFT's layers rebuild the face or react, so their saturation is unsure, and a real face may go on reacting. Whether rev-vdW-DF2 has a window rests on which adsorbates are assumed to crowd each other.", "rev-vdW-DF2": {"outcomes": {"50 to 75 °C": "no growth of Ni, with solid C favoured", "100 °C": "no growth of Ni, with solid NiO favoured", "125 °C": "no growth of Ni, with solid C favoured", "150 °C": "self-limited growth", "175 to 200 °C": "no growth of Ni", "225 to 650 °C": "self-limited growth"}, "°C": [100, 150, 200, 250, 300, 350, 400], "Ni in a cycle": [0, 0.2, 0.064, 0.78, 1.6, 1.4, 1.0], "Ni from the precursor alone, with no sink for its carbon": [0, 0, 0, 0, 0, 0, 0], "Ni from the precursor alone, if its residues can form solids, and its carbon graphite, with no barrier": [0, 0, 0.069, 2.1, 30, 280, 1900], "still_changing_in_the_last_cycle": "125 °C", "C left in broken ligands by its first dose": [9.5, 9.5, 9.4, 9.0, 9.5, 9.5, 9.5], "at_125_°C_where_the_cycles_give_no_growth": {"left_on_each_nm2": {"O*": 9.1, "NiO(acac)*": 2.0, "CO*": 0.13}, "most_limiting_step": "Ni(CH3C(O)CHC(CH2)O)* → Ni* + CH3C(O)CHC(CH2)O*, in the dose and purge of Ni(acac)2. Its barrier on the bare face is 0.85 eV. Made ten times faster both ways, it raises the growth a few cycles later from 0.011 to 0.34, the most of 39 tried that pile up no residue. Over the last 20 of 200 more cycles the mean growth is 0.22 with that haste, and 0.011 without. It makes a bare adatom, which real growth may not need."}}, "r²SCAN+rVV10": {"outcomes": {"50 to 75 °C": "no growth of Ni, with solid NiO favoured", "100 °C": "no growth of Ni, with solid C favoured", "125 °C": "no growth of Ni, with solid NiO favoured", "150 to 175 °C": "no growth of Ni", "200 to 375 °C": "self-limited growth", "400 to 650 °C": "no growth of Ni"}, "°C": [100, 150, 200, 250, 300, 350, 400], "Ni in a cycle": [0.042, 0.0078, 0.21, 1.6, 1.5, 1.2, 0.15], "Ni from the precursor alone, with no sink for its carbon": [0, 0, 0, 0, 0, 0, 0], "Ni from the precursor alone, if its residues can form solids, and its carbon graphite, with no barrier": [0, 0.014, 0.41, 8.4, 110, 990, 6300], "C left in broken ligands by its first dose": [8.1, 9.5, 9.5, 9.5, 9.5, 9.5, 9.5], "at_175_°C_where_the_cycles_give_no_growth": {"left_on_each_nm2": {"CO*": 9.4, "O*": 4.7}, "most_limiting_step": "CO* → CO(g), in the dose and purge of Ni(acac)2. Its barrier on the bare face is 2.03 eV. Made ten times faster both ways, it raises the growth a few cycles later from 0.038 to 0.19, the most of 36 tried that pile up no residue. Over the last 20 of 200 more cycles the mean growth is 0.19 with that haste, and 0.038 without."}}, "optB88-vdW": {"outcomes": {"50 to 75 °C": "no growth of Ni, with solid C favoured", "100 °C": "no growth of Ni, with solid NiO favoured", "125 °C": "no growth of Ni, with solid C favoured", "150 to 650 °C": "self-limited growth"}, "°C": [100, 150, 200, 250, 300, 350, 400], "Ni in a cycle": [0, 0.23, 0.21, 1.5, 1.6, 1.4, 1.0], "Ni from the precursor alone, with no sink for its carbon": [0, 0, 0, 0, 0, 0, 0], "Ni from the precursor alone, if its residues can form solids, and its carbon graphite, with no barrier": [0, 0.018, 0.35, 8.0, 100, 850, 5300], "C left in broken ligands by its first dose": [9.7, 9.5, 9.4, 9.4, 9.5, 9.5, 9.5], "at_125_°C_where_the_cycles_give_no_growth": {"left_on_each_nm2": {"O*": 9.4, "NiO(acac)*": 2.0}, "most_limiting_step": "Ni(CH3C(O)CHC(CH2)O)* → Ni* + CH3C(O)CHC(CH2)O*, in the dose and purge of Ni(acac)2. Its barrier on the bare face is 0.84 eV. Made ten times faster both ways, it raises the growth a few cycles later from 0.0064 to 0.024, the most of 46 tried that pile up no residue. Over the last 20 of 200 more cycles the mean growth is 0.024 with that haste, and 0.0064 without. It makes a bare adatom, which real growth may not need."}}, "RPBE": {"outcomes": {"50 to 200 °C": "no growth of Ni, with solid NiO favoured", "225 to 575 °C": "no growth of Ni", "600 to 650 °C": "etching"}, "°C": [100, 150, 200, 250, 300, 350, 400], "Ni in a cycle": [0, 0, 0, 0, 0, 0, 0], "Ni from the precursor alone, with no sink for its carbon": [0, 0, 0, 0, 0, 0, 0], "Ni from the precursor alone, if its residues can form solids, and its carbon graphite, with no barrier": [0, 0, 0, 0, 0, 0, 0], "C left in broken ligands by its first dose": [0, 0, 0, 0, 0, 0, 0], "at_400_°C_where_the_cycles_give_no_growth": {"left_on_each_nm2": {"O*": 5.2}}}, "rev-vdW-DF2, if every adsorbate crowds every other": {"50 to 275 °C": "no growth of Ni, with solid NiO favoured", "300 °C": "self-limited growth, with solid C favoured", "325 to 375 °C": "no growth of Ni, with solid NiO favoured", "400 to 650 °C": "no growth of Ni"}}, "one_simulated_cycle": {"about": "Cycle 3 of rev-vdW-DF2's simulation at 300 °C, on each nm². Only the largest amounts are given.", "doses": [{"dose": "Ni(acac)2", "gases_given_off_less_taken_up": {"H2(g)": 10, "CO(g)": 9.5, "Ni(acac)2(g)": -1.6, "CO2(g)": 0.055, "CH2CO(g)": 0.02}, "left_after_its_purge": {"C2*": 3.5, "O*": 1.6, "CHC*": 1.2}}, {"dose": "O2", "gases_given_off_less_taken_up": {"O2(g)": -13, "CO2(g)": 9.3, "H2O(g)": 0.35, "H2(g)": 0.25}, "left_after_its_purge": {"O*": 9.5}}, {"dose": "CH3OH", "gases_given_off_less_taken_up": {"H2(g)": 82, "CH3OH(g)": -43, "CO(g)": 33, "CO2(g)": 5.8, "H2O(g)": 1.9, "HCHO(g)": 1.2}, "left_after_its_purge": {"CO*": 3.0, "O*": 1.9, "C2*": 0.058}}]}, "simulated_window_up_to_400_°C": {"rev-vdW-DF2": "150 and 225 to 400 °C", "r²SCAN+rVV10": "200 to 375 °C", "optB88-vdW": "150 to 400 °C", "RPBE": "none", "agreement": "The functionals disagree on whether there is one.", "rev-vdW-DF2, if every adsorbate crowds every other": "none", "what the precursor's own deposition leaves of each window if its carbon can also become graphite with no barrier": {"rev-vdW-DF2": "150 °C", "r²SCAN+rVV10": "none", "optB88-vdW": "150 to 175 °C"}, "caveat": "Within rev-vdW-DF2's window, a long dose of the precursor by itself favours solid C. It might go on decomposing on that solid, which the model can't show, so a real window may end far lower.", "solids_within_a_cycle": "At 300 °C rev-vdW-DF2 favours solid C after Ni(acac)2, by 0.97 eV an atom; and NiO after O2, by 0.41 eV an atom; and C after CH3OH, by 0.62 eV an atom. The model keeps such atoms on top, for another dose to remove, so a real film may be less pure, or that solid."}}